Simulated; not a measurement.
{"formula": "RaMgBiH", "space_group": "P3m1", "property": "electric field gradients and quadrupole couplings", "method": {"name": "r²SCAN+rVV10", "program": "dft", "known_error": "In our tests on 74 crystals, 83 quadrupole couplings of various elements lay typically 10% from the measured ones, and within 25% four times in five, though small ones can be far off."}, "notes": ["The gradients are for atoms at rest. Vzz is the tensor's principal value of largest size. A coupling is the size of eQVzz/h, for the isotope's tabulated quadrupole moment Q (Stone, IAEA, INDC(NDS)-0833, 2021, and for Bi arXiv:2503.19488). The gradients are calculated with harder PAW data than usual, which can change the gradients at elements other than Bi by about a tenth.", "Spin–orbit coupling is left out, which can move the gradients at and beside Bi. In our tests it moved some heavy elements' by next to nothing, and Bi's in Bi₂Se₃ by over half.", "Our tests had no ²H.", "The remaining notes are on the crystal's structure and ground state.", "Nearly all the compounds of Ra from which the hull is built are copies of like elements' compounds, so a missing competing phase is likelier than usual.", "Without spin–orbit coupling, the gap in r²SCAN+rVV10 of a compound of Pb, Bi or Po can be far wider than the real one, as it is in PbTe and Bi₂Te₃.", "With spin–orbit coupling a gap in r²SCAN+rVV10 is usually too narrow, so it needn't be nearer the real one than the gap without."], "structure": {"cell": {"a": 4.869, "c": 5.452}, "sites": [["Ra", "1a", 0, 0, 0], ["Mg", "1b", "1/3", "2/3", 0.4378], ["Bi", "1c", "2/3", "1/3", 0.5436], ["H", "1b", "1/3", "2/3", 0.0905]], "relaxed_in": "r²SCAN+rVV10", "starting_structure": "a guess, made by putting other elements into another crystal's structure, with its cell estimated from like compounds, by learned potentials and a fit to DFT's volumes"}, "values": {"sites": {"Ra": {"Vzz_1e21_V_per_m2": 10.6, "asymmetry": 0.0}, "Mg": {"Vzz_1e21_V_per_m2": -0.27, "asymmetry": 0.0, "isotope": "25Mg", "quadrupole_coupling_size_MHz": 1.32, "highest_NQR_line_MHz": 0.396}, "Bi": {"Vzz_1e21_V_per_m2": -13.0, "asymmetry": 0.0, "Vzz_axis": "along c", "isotope": "209Bi", "quadrupole_coupling_size_MHz": 133, "highest_NQR_line_MHz": 22.1}, "H": {"Vzz_1e21_V_per_m2": 0.26, "asymmetry": 0.0, "isotope": "2H", "quadrupole_coupling_size_MHz": 0.018, "highest_NQR_line_MHz": 0.014}}}, "ground_state": {"method": "r²SCAN+rVV10", "program": "dft", "energy_above_hull_meV_per_atom": 0, "magnetic_order": "none"}, "notes_on_the_results": {"notes": ["By Löwdin's projections, Bi's p orbital along the axis of Vzz holds 1.44 electrons, and the two across it 1.46 each on average. These counts move charge from anions to cations, so they compare only between sites with like neighbours, and to about 0.03 electron. In our tests an imbalance of under 0.2 electron followed the gradient poorly."]}, "run_times": {"this_property": ["r²SCAN+rVV10 single point with electric field gradients (4 atoms, 448 k-points, 800 eV cutoff): 30 s on 4 vCPUs (Intel Xeon).", "r²SCAN+rVV10 single point (4 atoms, 448 k-points): 23 s on 4 vCPUs (Intel Xeon).", "Together these used 3.5 vCPU-minutes."]}}